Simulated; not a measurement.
{"formula": "Rb3NaFe2Cl8", "space_group": "C2/m", "property": "effective masses", "method": {"name": "r²SCAN+U+rVV10 without spin–orbit coupling or phonons, as the bare bands' conductivity masses, averaged over each edge's carriers at 300 K", "program": "The DFT code and BoltzTraP2 26.3.1"}, "notes": ["A carrier's mass is the harmonic mean over directions.", "The distance to the next band is the least at one k-point, among the states within 0.1 eV of the edge.", "The moments are held in their order, which a real crystal may have lost at 300 K. Another order, even of nearly the same energy, can halve or double a heavy mass.", "Values are capped at 50 mₑ. A heavier mass is only rough, and the interpolation's noise can make it far too light.", "These masses can depend strongly on the U, and with the same U two codes differed by a quarter in one of our tests. Real carriers in such a crystal may hop as small polarons, which are left out.", "The remaining notes are on the crystal's structure and ground state.", "In our tests on five chlorides and bromides, the gap in r²SCAN with a U was up to 1.5 eV too narrow.", "r²SCAN+U+rVV10 can choose the wrong magnetic order, or give one to a crystal that really has none.", "With a U, an order of the d orbitals can distort a crystal far more than it really does."], "caution": "Some of these results are doubtful; see the notes after them.", "values": {"electron_mass_mₑ": 25, "electron_masses_by_direction_mₑ": {"along b": 9.8, "at 25° from [101]": "over 50", "at 7° from [10−1]": "over 50"}, "electron_density_of_states_mass_mₑ": 10, "effective_density_of_conduction_states_at_300_K_per_cm3": 8.1e+20, "distance_to_the_next_conduction_band_of_its_spin_eV": 0.0, "hole_mass_mₑ": 29, "hole_masses_by_direction_mₑ": {"along b": 10, "at 20° from [10−1]": "over 50", "at 2° from [101]": "over 50"}, "hole_density_of_states_mass_mₑ": 11, "effective_density_of_valence_states_at_300_K_per_cm3": 9.7e+20, "distance_to_the_next_valence_band_of_its_spin_eV": 0.01}, "structure": {"cell": {"a": 12.476, "b": 7.174, "c": 9.085, "beta": 91.18}, "sites": [["Rb", "2a", 0, 0, 0], ["Rb", "4i", 0.3402, 0, 0.6175], ["Na", "2c", 0, 0, 0.5], ["Fe", "4i", 0.3303, 0, 0.1954], ["Cl", "4i", 0.1714, 0, 0.3282], ["Cl", "4i", 0.2907, 0, 0.9528], ["Cl", "8j", 0.0748, 0.2542, 0.698]], "relaxed_in": "r²SCAN+U+rVV10 (U = 2.5 eV on Fe)", "starting_structure": "a calculated one from the Alexandria database"}, "ground_state": {"method": "r²SCAN+U+rVV10", "program": "dft", "energy_above_hull_meV_per_atom": 54, "magnetic_order": "antiferromagnetic"}, "notes_on_the_results": {"notes": ["Electrons: 9.77 mₑ along b, 100 at 25° from [101] and 140 at 7° from [10−1], with a harmonic mean of 25.2. Their density-of-states mass, with all bands and valleys, is 10.2 mₑ. At the edge's own wavevector, the next band of its spin lies 0.04 eV higher. Among the states within 0.1 eV of the edge, that vertical distance falls to zero.", "Holes: 10.4 mₑ along b, 170 at 20° from [10−1] and 920 at 2° from [101], with a harmonic mean of 29.1. Their density-of-states mass, with all bands and valleys, is 11.4 mₑ. At the edge's own wavevector, the next band of its spin lies 0.08 eV lower. Among the states within 0.1 eV of the edge, that vertical distance falls to about 0.01 eV.", "The magnetic cell is twice as large as the crystal's primitive cell. That folds the bands, so the next band can be the same one, brought from another wavevector.", "The remaining notes are on the crystal's structure and ground state.", "The crystal's relaxation began in space group P-3m1 with 14 atoms in the primitive cell, and didn't keep that symmetry."], "on_the_method": {"known_error": "We have no test on magnets or on bands as narrow as its electrons' and holes', whose masses depend strongly on the functional and the U, and whose real carriers often hop as small polarons."}}, "run_times": {"this_property": ["r²SCAN+U+rVV10 single point with band energies, 4 runs (28 atoms, 48 k-points, spin-polarised): from 58 s (bands at 23 k-points) to 6.6 min (bands at 320 k-points) on 16 vCPUs (Intel Xeon), summing to 12 min.", "BoltzTraP2, band interpolation and Boltzmann transport (28 atoms, 16 bands, 28 irreducible k-points): 3 s on 4 vCPUs (AMD EPYC).", "Together these used 3.2 vCPU-hours."]}}